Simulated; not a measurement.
{"formula": "Y2Pd3In5", "space_group": "Cmc2_1", "property": "relaxed structure and formation energy", "method": {"name": "r²SCAN", "program": "dft", "known_error": "On alloys and other crystals with few anions or none in our tests, it missed measured formation enthalpies by 0.05 eV per atom and volumes by 1.5% on average. Its competing phases and elements may have used any of our builds. Put on one zero, their energies agreed within 0.13 meV per atom in nine of ten, but about one magnetic run in fifty ended in another state."}, "notes": ["A learned potential took the relaxation's first steps, and DFT finished it. No distortion of lower symmetry was looked for, except any that an order of spins or orbitals brings, so the crystal may be unstable against one.", "The hull is built from a list of measured and predicted phases of these elements, in the same method. Most of those were relaxed by a learned potential and then loosely by DFT, which in a few left the potential's cell as it was.", "In our tests the cohesive energies of 22 transition metals missed by 0.4 eV per atom on average, and a compound carries its elements' errors in proportion.", "The states at the Fermi level are averaged over about 0.1 eV.", "A label such as Y1 counts that element's sites, in the structure's order.", "The formation energy is relative to hcp Y (ferromagnetic in r²SCAN, unlike the real metal; the moments lower that metal by about 40 meV per Y atom), fcc Pd (ferromagnetic in r²SCAN, unlike the real metal; the moments lower that metal by about 10 meV per Pd atom) and tetragonal In.", "Our list of phases has no other structure of this formula, so none was compared."], "structure": {"cell": {"a": 4.51, "b": 26.491, "c": 7.195}, "sites": [["Y", "4a", 0, 0.0214, 0], ["Y", "4a", 0, 0.3253, 0.0742], ["Pd", "4a", 0, 0.1084, 0.7564], ["Pd", "4a", 0, 0.2732, 0.5842], ["Pd", "4a", 0, 0.4538, 0.7803], ["In", "4a", 0, 0.0983, 0.3702], ["In", "4a", 0, 0.2063, 0.8748], ["In", "4a", 0, 0.2087, 0.2869], ["In", "4a", 0, 0.3763, 0.5191], ["In", "4a", 0, 0.4476, 0.1699]], "relaxed_in": "r²SCAN", "before_relaxation": {"source": "a calculated one from the Alexandria database", "space_group": "Cmc2_1", "cell": {"a": 4.528, "b": 26.801, "c": 7.239}, "sites": [["Y", "4a", 0, 0.021, 0], ["Y", "4a", 0, 0.3251, 0.0693], ["Pd", "4a", 0, 0.1088, 0.7554], ["Pd", "4a", 0, 0.2732, 0.575], ["Pd", "4a", 0, 0.455, 0.7779], ["In", "4a", 0, 0.0983, 0.3681], ["In", "4a", 0, 0.2068, 0.8654], ["In", "4a", 0, 0.208, 0.2805], ["In", "4a", 0, 0.3761, 0.5207], ["In", "4a", 0, 0.447, 0.1696]]}}, "values": {"formation_energy_eV_per_atom": -0.722, "energy_above_hull_meV_per_atom": 15, "cohesive_energy_eV_per_atom": 3.98, "band_gap_eV": 0.0, "states_at_fermi_level_per_eV_per_atom": 0.44, "unenhanced_sommerfeld_coefficient_mJ_per_K2_per_mol_of_atoms": 1.04, "density_g_per_cm3": 8.28, "volume_Å3_per_atom": 21.49, "magnetic_order": "none", "dimensions_of_bonding": 3, "is_polar": true, "nearest_neighbours_Å": {"Pd–In": 2.72, "Y–Pd": 2.9}, "neighbours": {"Y1": "5 Pd (1 at 2.90, 2 at 3.10 and 2 at 3.28 Å) and 8 In at 3.23 to 3.53 Å", "Y2": "4 Pd (2 at 3.15 and 2 at 3.45 Å) and 10 In at 3.19 to 3.47 Å", "Pd1": "6 In at 2.73 to 2.97 Å and 3 Y (1 at 2.90 and 2 at 3.15 Å)", "Pd2": "7 In (2 at 2.73, 2 at 2.74 and 3 at 2.77 Å) and 2 Y at 3.45 Å", "Pd3": "5 In at 2.72 to 2.81 Å and 4 Y (2 at 3.10 and 2 at 3.28 Å)", "In1": "3 Pd (2 at 2.72 and 1 at 2.79 Å), 5 In (1 at 2.98, 2 at 3.35 and 2 at 3.45 Å) and 4 Y (1 at 3.31, 1 at 3.35 and 2 at 3.37 Å)", "In2": "4 Pd (1 at 2.73, 1 at 2.74 and 2 at 2.77 Å), 5 In (1 at 2.97, 2 at 3.25 and 2 at 3.31 Å) and 3 Y (2 at 3.23 and 1 at 3.46 Å)", "In3": "3 Pd (2 at 2.73 and 1 at 2.74 Å), 4 In (1 at 2.97, 1 at 2.98 and 2 at 3.25 Å) and 3 Y (2 at 3.19 and 1 at 3.45 Å)", "In4": "4 Pd (1 at 2.77, 1 at 2.78 and 2 at 2.97 Å), 5 In (1 at 3.14, 2 at 3.31 and 2 at 3.45 Å) and 3 Y (1 at 3.47 and 2 at 3.53 Å)", "In5": "4 Pd (1 at 2.73, 2 at 2.77 and 1 at 2.81 Å), 3 In (1 at 3.14 and 2 at 3.35 Å) and 5 Y (2 at 3.23, 1 at 3.31 and 2 at 3.38 Å)"}, "shortest_distances_of_other_pairs_Å": {"Y–Y": 3.77}, "lowest_mixture_of_other_formulas": [{"formula": "YPdIn2", "space_group": "I4mm", "share_of_atoms": 0.733, "formation_energy_eV_per_atom": -0.771, "structure_is_by_analogy": true}, {"formula": "Pd2In3", "space_group": "P-3m1", "share_of_atoms": 0.167, "formation_energy_eV_per_atom": -0.556, "structure_is_from": "the Materials Project"}, {"formula": "YPd3In2", "space_group": "Pnma", "share_of_atoms": 0.1, "formation_energy_eV_per_atom": -0.791, "structure_is_by_analogy": true}], "energy_above_that_mixture_meV_per_atom": 15}, "notes_on_the_results": {"notes": ["The relaxed crystal is itself among the listed phases, one from Alexandria.", "No lower state came from starting with parallel or opposed spins."]}, "run_times": {"relaxation_and_ground_state": ["The learned potential PET-MAD, first guess at the structure, which DFT may not use (20 atoms): 16 s on 4 vCPUs (AMD EPYC).", "r²SCAN single point, 4 runs (20 atoms): from 37 s (80 k-points, light settings) to 75 s (100 k-points, light settings) on 4 vCPUs (Intel Xeon), summing to 4.0 min.", "r²SCAN single point, 9 runs: from 29 s (20 atoms, 80 k-points, spin-polarised, light settings) to 4.0 min (40 atoms, 50 k-points, spin-polarised, light settings) on 16 vCPUs (Intel Xeon), summing to 11 min.", "r²SCAN relaxation (20 atoms, 135 k-points, 6 steps): 27 s on 16 vCPUs (AMD EPYC).", "r²SCAN single point with band energies (20 atoms, 120 k-points, bands at 123 k-points): 44 s on 16 vCPUs (Intel Xeon).", "Together these used 3.6 vCPU-hours."]}}